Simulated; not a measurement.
{"formula": "ZnNiPtO4", "space_group": "Imma", "property": "infrared spectrum", "method": {"name": "r²SCAN+U (U = 2.4 eV on Ni), from the harmonic vibrations at Γ and the Born charges, with those charges from Berry phases, and with the electronic permittivity in HSE06", "program": "dft", "known_error": "In our tests of r²SCAN on 200 measured infrared and Raman lines of 41 crystals, half of the frequencies were within 1.6% and nine in ten within 7%, soft ones worst, but no intensity was compared with a measurement; none of those tests was on a magnet."}, "notes": ["In our tests HSE06's electronic permittivity was 5% below the measured one in MnO, and 7 to 25% below PBEsol+U's in four oxides.", "By symmetry, the optical modes are 5Ag + 2B1g + 4B2g + 4B3g, seen in Raman spectra alone; 8B1u + 6B2u + 6B3u, seen in infrared spectra alone; and 4Au, seen in neither.", "Only a few kinds of bond are examined in naming a mode's motion, so it may also stretch others.", "The lines are at their harmonic, transverse frequencies. Stability away from Γ wasn't calculated. Intensities are areas, averaged over directions and for a mole of the formula as it's written. A relative one has the largest as 100, and is null where symmetry forbids the line. Brackets give the direction of the field that is absorbed. Only the main shares of the kinetic energy are given.", "The values leave out spin–orbit coupling.", "The remaining notes are on the crystal's structure and ground state.", "In our tests on oxides of divalent Mn or Ni, the gap in r²SCAN with a U was mostly too narrow, by up to 1.8 eV.", "r²SCAN+U can choose the wrong magnetic order, or give one to a crystal that really has none."], "values": {"infrared_active_lines": 20, "strongest_line_cm-1": 546, "its_intensity_km_per_mol": 1080, "total_intensity_km_per_mol": 3164, "highest_polar_longitudinal_frequency_cm-1": 675, "lines": [{"frequency_cm-1": 141, "symmetry": "B3u (∥ a)", "relative_intensity": 8, "raman_active": false, "kinetic_energy": "Zn 76%"}, {"frequency_cm-1": 142, "symmetry": "B2u (∥ b)", "relative_intensity": 0, "raman_active": false, "kinetic_energy": "Pt 77%"}, {"frequency_cm-1": 150, "symmetry": "B3u (∥ a)", "relative_intensity": 0, "raman_active": false, "kinetic_energy": "Ni 75%"}, {"frequency_cm-1": 152, "symmetry": "B2g", "relative_intensity": null, "raman_active": true, "kinetic_energy": "Zn 97%"}, {"frequency_cm-1": 156, "symmetry": "Au", "relative_intensity": null, "raman_active": false, "kinetic_energy": "Pt 69%, Ni 22%"}, {"frequency_cm-1": 161, "symmetry": "Ag", "relative_intensity": null, "raman_active": true, "kinetic_energy": "Zn 91%"}, {"frequency_cm-1": 163, "symmetry": "B1u (∥ c)", "relative_intensity": 4, "raman_active": false, "kinetic_energy": "Zn 65%, Pt 20%"}, {"frequency_cm-1": 166, "symmetry": "B2u (∥ b)", "relative_intensity": 2, "raman_active": false, "kinetic_energy": "Zn 41%, Pt 35%, Ni 16%"}, {"frequency_cm-1": 170, "symmetry": "B3g", "relative_intensity": null, "raman_active": true, "kinetic_energy": "Zn 87%"}, {"frequency_cm-1": 221, "symmetry": "B1u (∥ c)", "relative_intensity": 1, "raman_active": false, "kinetic_energy": "Ni 75%, Pt 24%"}, {"frequency_cm-1": 232, "symmetry": "Au", "relative_intensity": null, "raman_active": false, "kinetic_energy": "Ni 73%, Pt 24%"}, {"frequency_cm-1": 252, "symmetry": "B3u (∥ a)", "relative_intensity": 4, "raman_active": false, "kinetic_energy": "Ni 74%"}, {"frequency_cm-1": 275, "symmetry": "B1u (∥ c)", "relative_intensity": 2, "raman_active": false, "kinetic_energy": "Pt 59%, Ni 21%, Zn 16%"}, {"frequency_cm-1": 286, "symmetry": "B2u (∥ b)", "relative_intensity": 0, "raman_active": false, "kinetic_energy": "Ni 56%, Zn 31%"}, {"frequency_cm-1": 314, "symmetry": "B1g", "relative_intensity": null, "raman_active": true, "kinetic_energy": "O 100%"}, {"frequency_cm-1": 326, "symmetry": "B2g", "relative_intensity": null, "raman_active": true, "kinetic_energy": "O 98%"}, {"frequency_cm-1": 329, "symmetry": "B1u (∥ c)", "relative_intensity": 5, "raman_active": false, "kinetic_energy": "Ni 74%, Pt 24%"}, {"frequency_cm-1": 350, "symmetry": "Ag", "relative_intensity": null, "raman_active": true, "kinetic_energy": "O 93%"}, {"frequency_cm-1": 419, "symmetry": "B3u (∥ a)", "relative_intensity": 15, "raman_active": false, "kinetic_energy": "O 85%, Ni 15%"}, {"frequency_cm-1": 439, "symmetry": "B3g", "relative_intensity": null, "raman_active": true, "kinetic_energy": "O 90%", "motion": "stretches Zn–O"}, {"frequency_cm-1": 451, "symmetry": "B1u (∥ c)", "relative_intensity": 12, "raman_active": false, "kinetic_energy": "O 93%"}, {"frequency_cm-1": 459, "symmetry": "B3u (∥ a)", "relative_intensity": 15, "raman_active": false, "kinetic_energy": "O 88%"}, {"frequency_cm-1": 471, "symmetry": "Au", "relative_intensity": null, "raman_active": false, "kinetic_energy": "O 93%"}, {"frequency_cm-1": 484, "symmetry": "B2g", "relative_intensity": null, "raman_active": true, "kinetic_energy": "O 100%"}, {"frequency_cm-1": 492, "symmetry": "B2u (∥ b)", "relative_intensity": 13, "raman_active": false, "kinetic_energy": "O 87%"}, {"frequency_cm-1": 505, "symmetry": "Au", "relative_intensity": null, "raman_active": false, "kinetic_energy": "O 94%", "motion": "stretches Pt–O"}, {"frequency_cm-1": 529, "symmetry": "B1u (∥ c)", "relative_intensity": 48, "raman_active": false, "kinetic_energy": "O 88%", "motion": "stretches Pt–O"}, {"frequency_cm-1": 538, "symmetry": "B2g", "relative_intensity": null, "raman_active": true, "kinetic_energy": "O 99%", "motion": "stretches Zn–O and Pt–O"}, {"frequency_cm-1": 543, "symmetry": "Ag", "relative_intensity": null, "raman_active": true, "kinetic_energy": "O 100%", "motion": "stretches Pt–O"}, {"frequency_cm-1": 546, "symmetry": "B2u (∥ b)", "relative_intensity": 100, "raman_active": false, "kinetic_energy": "O 86%", "motion": "stretches Pt–O"}, {"frequency_cm-1": 548, "symmetry": "B1g", "relative_intensity": null, "raman_active": true, "kinetic_energy": "O 100%", "motion": "stretches Pt–O"}, {"frequency_cm-1": 570, "symmetry": "B3g", "relative_intensity": null, "raman_active": true, "kinetic_energy": "O 99%", "motion": "stretches Pt–O"}, {"frequency_cm-1": 579, "symmetry": "Ag", "relative_intensity": null, "raman_active": true, "kinetic_energy": "O 99%", "motion": "stretches Pt–O and Zn–O"}, {"frequency_cm-1": 581, "symmetry": "B3u (∥ a)", "relative_intensity": 34, "raman_active": false, "kinetic_energy": "O 88%", "motion": "stretches Pt–O and Zn–O"}, {"frequency_cm-1": 595, "symmetry": "B2u (∥ b)", "relative_intensity": 3, "raman_active": false, "kinetic_energy": "O 90%", "motion": "stretches Pt–O and Zn–O"}, {"frequency_cm-1": 595, "symmetry": "B1u (∥ c)", "relative_intensity": 14, "raman_active": false, "kinetic_energy": "O 94%", "motion": "stretches Pt–O and Zn–O"}, {"frequency_cm-1": 615, "symmetry": "B3g", "relative_intensity": null, "raman_active": true, "kinetic_energy": "O 98%", "motion": "stretches Pt–O"}, {"frequency_cm-1": 629, "symmetry": "B1u (∥ c)", "relative_intensity": 13, "raman_active": false, "kinetic_energy": "O 97%", "motion": "stretches Zn–O and Pt–O"}, {"frequency_cm-1": 637, "symmetry": "Ag", "relative_intensity": null, "raman_active": true, "kinetic_energy": "O 100%", "motion": "stretches Zn–O and Pt–O"}]}, "structure": {"cell": {"a": 5.863, "b": 6.121, "c": 8.557}, "sites": [["Zn", "4e", 0, 0.25, 0.6457], ["Ni", "4c", 0.25, 0.25, 0.25], ["Pt", "4a", 0, 0, 0], ["O", "8h", 0, 0.0196, 0.2359], ["O", "8i", 0.2276, 0.25, 0.0036]], "relaxed_in": "r²SCAN+U (U = 2.4 eV on Ni)", "starting_structure": "a calculated one from the Alexandria database"}, "ground_state": {"method": "r²SCAN+U", "program": "dft", "energy_above_hull_meV_per_atom": 0, "magnetic_order": "antiferromagnetic"}, "notes_on_the_results": {"notes": ["The Born charges, as means over directions and each element's atoms, are 2.35 for Zn, 2.03 for Ni, 2.83 for Pt and −1.80 for O. A line's dipole needn't follow from the mean Born charges, since their principal values run from 1.20 to 2.89 for Ni, from 1.60 to 4.20 for Pt and from −2.46 to −1.14 for O."]}, "run_times": {"this_property": ["r²SCAN+U finite-difference Γ-point phonons with their ground state (28 atoms, 72 k-points, spin-polarised): 11 min on 16 vCPUs (AMD EPYC).", "r²SCAN+U single point with Berry-phase polarisation, 16 runs (28 atoms, 210 k-points, spin-polarised): 45 s to 2.4 min each on 16 vCPUs (AMD EPYC), summing to 25 min.", "HSE06 single point (28 atoms, 24 k-points, spin-polarised): 65 s on 16 vCPUs (AMD EPYC).", "HSE06 DFPT permittivity and Born charges with their ground state (28 atoms, 24 k-points, further k-points of its own for the field's response, spin-polarised): 12 min on 32 vCPUs (AMD EPYC).", "Together these used 16 vCPU-hours."]}}